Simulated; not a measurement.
{"formula": "PdPt2Au", "space_group": "R-3m", "property": "Bader charges", "method": {"name": "r²SCAN, with Bader's analysis of the density", "program": "our DFT code", "known_error": "In our tests on over 100 crystals, our DFT code's and VASP's mean charges of an element differed by 0.01 e in the median, and by about 0.3 e at most, in perchlorates, where our DFT code's match a calculation with all the electrons."}, "notes": ["A Bader charge is not an oxidation state: in a salt it's usually smaller, and in an alloy it also counts how the atoms share the space.", "Our own script averages the atoms' charges, and gives any maximum of the density on a bond between two like atoms of a non-metal or metalloid to those atoms.", "Electrons between the atoms, as in an electride, count as an atom's unless the density has a maximum there.", "The values leave out spin–orbit coupling."], "caution": "The crystal's structure or ground state is in some doubt; see the notes after the results.", "values": {"mean_charges_e": {"Pd": 0.13, "Pt": -0.09, "Au": 0.05}, "mean_basin_volumes_Å3": {"Pd": 14.3, "Pt": 16.3, "Au": 16.0}}, "structure": {"cell": {"a": 2.792, "c": 27.94}, "sites": [["Pd", "3a", 0, 0, 0], ["Pt", "6c", 0, 0, 0.2523], ["Au", "3b", 0, 0, 0.5]], "relaxed_in": "r²SCAN", "starting_structure": "a calculated one from the Alexandria database"}, "ground_state": {"method": "r²SCAN", "program": "our DFT code", "energy_above_hull_meV_per_atom": 59, "magnetic_order": "ferromagnetic", "kind_of_order_is_decided_in_this_method": false}, "notes_on_the_results": {"notes": ["The remaining notes are on the crystal's structure and ground state.", "The magnetic order is undecided, since the lowest states are too close to rank with confidence. DFT often gives a metal weak moments that the real one lacks, so this one's may not be real.", "Spin–orbit coupling takes the ground state's largest spin moment from 0.41 to 0.21 μB."]}, "run_times": {"this_property": ["Our DFT code, r²SCAN single point with Bader charges (4 atoms, 3,456 k-points, spin-polarised): 13 s on 16 vCPUs (AMD EPYC)."]}}